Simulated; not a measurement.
{"fragment": "Al(CH3CH(CH2)CH3)2(iPr-amd)", "formula": "AlC16H35N2", "abbreviations": {"CH3CH(CH2)CH3": "isobutyl, C4H9", "iPr-amd": "N,N'-diisopropylacetamidinate, C8H17N2"}, "face": "θ-CuAl₂(001)", "about": "Part of a network of reactions for the thermal atomic layer deposition of CuAl2 on itself. The slab was cut from the crystal at rev-vdW-DF2's lattice (a = 6.044, c = 4.870 Å), and is 7.1 Å thick, with its lowest 55% of atoms held and Al outermost. In rev-vdW-DF2 it had the lowest surface energy of 29 endings of 9 low-index faces that aren't polar, each in its smallest cell, at chemical potentials midway between those of the film's equilibria with its two neighbouring solids. In rev-vdW-DF2's tests of this slab with Cl, CO and an adatom, a finer k-mesh than the energies' moved an energy of adsorption by up to 0.07 eV (5.8%), a wider cell (where the site was the same) by 0.02 eV (1.8%), and more held layers by 0.10 eV (8.0%), where the percentages are of those energies' mean size. The film is taken to be this form of the crystal, though it may grow in another, or be amorphous.", "method": "Plane-wave PAW DFT. rev-vdW-DF2 made the structures and vibrations, from starts that learned potentials proposed, and r²SCAN+rVV10, optB88-vdW and RPBE are single points on those structures. optB88-vdW is close kin to rev-vdW-DF2, so their agreement shows little, and RPBE has no dispersion, so it binds large fragments too weakly. A star marks what is adsorbed. Each fragment is alone in its cell on a clean face, where a film that grows is crowded and rough. Energies are electronic, with no zero-point energy unless they say so. The slab is Al80Cu30, with its lowest 60 atoms held, in a cell of 1.83 nm² by 30 Å, with a dipole correction. Its k-mesh is 2×2 shifted for structures and 3×3 for energies, which are extrapolated from a Gaussian smearing of 0.2 eV. Each energy had a search for lower electronic states. rev-vdW-DF2's also tested for a magnet, and the other methods have spin only where it found one. Free molecules and solids were relaxed in rev-vdW-DF2 too, in cells and meshes of their own, and each method has one cutoff for them and the slab. Atoms count as bonded within 1.22 times the sum of their covalent radii plus 0.1 Å, and hollows of different stacking aren't told apart. Wavenumbers are with the slab held still, so by the reduced mass the stretch of a bond to one of its atoms is too low, by up to about half where that atom is much the lighter.", "search": "The learned potential PET-MAD relaxed 112 starts, which were made by docking it at random sites. It then tried 96 changes to the lowest. Another learned potential relaxed 144 more starts. DFT relaxed 4 of the proposed structures.", "known_errors": ["Against 9 binding energies of H, O and small molecules on Ru, Rh and Ir, derived from measurements, the mean absolute error was 0.33 eV (29% of the mean size) in rev-vdW-DF2, 0.49 (43%) in r²SCAN+rVV10, 0.33 (29%) in optB88-vdW and 0.29 (25%) in RPBE. In rev-vdW-DF2, all of them were too strong. RPBE's error is mostly that of NH₃ and two alkanes, which it binds too weakly or not at all. In rev-vdW-DF2, 7 differences between them of over 0.2 eV (0.61 on average) were 25% off, and 100% had the right sign. So rev-vdW-DF2 missed our pass mark (0.2 eV and 25%, with differences under 50% off and 85% right in sign). Trends between faces are barely tested. No measured case had a halogen, a precursor or a large ligand, or was on Mo or a compound.", "In all 26 whole reactions that were checked against tabulated enthalpies (of metal halides, carbonyls and RuO₄), all four methods put the way from the gaseous precursor to the film too far uphill, by a mean 1.6 to 1.9 eV a molecule (47% to 57% of the mean size). Their spread doesn't show this error, and how it's shared among the steps is unknown.", "A random 75 early fragments were searched again, about three times as hard and from another seed. In rev-vdW-DF2 that found a state over 0.1 eV lower (3% of a mean formation energy) in 6 of them, by at most 0.8 eV. The larger ones among them had had about 50 to 65 starts on PET-MAD, where later ones have 112."], "first_starts_that_became_something_else_on_PET-MAD": {"Al(CH3CH(CH2)CH3)(iPr-amd)* + CH3CH(CH2)CH3*": 8, "Al(CH3CH(CH3)NCCH3)(CH3CH(CH2)CH3)2* + CH3CH(CH3)N*": 1}, "adsorption_energy_eV": {"reaction": "Al(CH3CH(CH2)CH3)2(iPr-amd)(g) → Al(CH3CH(CH2)CH3)2(iPr-amd)*", "rev-vdW-DF2": -1.12, "r²SCAN+rVV10": -1.09, "optB88-vdW": -1.33, "RPBE": 0.47, "range": "1.80 eV, 180% of their mean size (0.24 eV without RPBE)", "signs": "differ, but only by RPBE's"}, "formation_energy_eV": {"reaction": "Al(solid) + 16 CH4(g) + 2 NH3(g) → Al(CH3CH(CH2)CH3)2(iPr-amd)* + 17.5 H2(g)", "rev-vdW-DF2": 9.38, "r²SCAN+rVV10": 10.92, "optB88-vdW": 8.79, "RPBE": 14.29, "range": "5.50 eV, 51% of their mean size (2.13 eV without RPBE)", "signs": "agree"}, "desorption": {"about": "Whole, by detailed balance with an ideal gas, assuming that every collision sticks with no barrier, on 15 sites a nm². It may react sooner. The adsorbate's atoms vibrate harmonically on a rigid slab, with imaginary modes and those under 50 cm⁻¹ raised to that, which understates the entropy of what is loosely bound.", "°C": [200, 300, 400], "rev-vdW-DF2_zero_point_change_on_adsorbing_eV": -0.02, "free_energy_of_adsorption_at_10_Pa_eV": {"rev-vdW-DF2": [0.36, 0.66, 0.97], "r²SCAN+rVV10": [0.38, 0.69, 0.99], "optB88-vdW": [0.15, 0.45, 0.75]}, "log10_rate_constant_per_s": {"rev-vdW-DF2": [7.5, 9.5, 10.8], "r²SCAN+rVV10": [7.8, 9.7, 11.0], "optB88-vdW": [5.2, 7.6, 9.2], "range": [2.6, 2.1, 1.8]}, "unbound_at_this_structure_or_too_weakly_bound_for_a_rate_in": ["RPBE"]}, "in_rev-vdW-DF2": {"bonded": "no bond to the slab", "bonds_to_the_slab_Å": "none, and the nearest contact is 2.40 Å", "own_bonds_Å": {"Al1–C2": 2.01, "C2–C5": 1.53, "C5–C7": 1.53, "C5–C11": 1.53, "Al1–C15": 1.98, "C15–C18": 1.54, "C18–C20": 1.53, "C18–C24": 1.53, "Al1–C32": 2.37, "C28–C32": 1.5, "Al1–N33": 1.95, "C32–N33": 1.34, "N33–C34": 1.46, "C34–C36": 1.53, "C34–C40": 1.53, "Al1–N44": 1.95, "C32–N44": 1.34, "N44–C45": 1.46, "C45–C47": 1.53, "C45–C51": 1.53}, "bader_charge_e": -0.18, "bader_charges_e": {"Al1": 2.33, "C2": -0.65, "C5": 0.08, "C7": 0.02, "C11": 0.01, "C15": -0.66, "C18": 0.09, "C20": 0.03, "C24": 0.02, "C28": 0.0, "C32": 0.96, "N33": -1.35, "C34": 0.39, "C36": 0.02, "C40": 0.02, "N44": -1.34, "C45": 0.39, "C47": 0.02, "C51": 0.02}, "work_function_eV": {"clean": 4.06, "with_it": 3.9}, "largest_move_of_a_slab_atom_Å": 0.04, "wavenumbers_cm-1": "14 26 34 37 45 47 57 57 64 70 81 82 84 90 106 118 119 122 140 155 168 172 219 223 232 235 238 243 251 267 272 275 281 300 303 341 365 374 376 385 393 410 433 454 477 499 548 558 586 623 626 645 681 788 805 822 824 868 888 896 897 900 921 928 930 932 937 942 953 953 991 1000 1004 1005 1054 1059 1106 1114 1128 1135 1147 1149 1158 1160 1166 1172 1190 1242 1262 1285 1293 1298 1301 1306 1311 1324 1341 1342 1343 1345 1346 1357 1362 1363 1365 1380 1390 1398 1412 1420 1427 1427 1430 1430 1432 1434 1438 1442 1444 1444 1447 1449 1451 1453 1455 1468 1483 2611 2800 2802 2854 2868 2883 2891 2908 2919 2919 2920 2923 2926 2926 2938 2939 2941 2970 2981 2983 2986 2986 2987 2987 2995 2996 2998 3000 3005 3006 3008 3010 3013 3015 3019", "poses_and_their_eV_above_it_on_the_structures_mesh": [["no bond to the slab", 0.0], ["no bond to the slab", 0.03], ["Al to 1 Al; N to 1 Al (×2)", 0.49]], "structure_Å": "Al1 0.00 0.00 4.44; C2 0.12 -1.39 3.00; H3 0.50 -0.78 2.15; H4 -0.93 -1.66 2.76; C5 0.96 -2.66 3.17; H6 1.02 -3.18 2.17; C7 0.31 -3.66 4.12; H8 0.90 -4.59 4.18; H9 -0.70 -3.93 3.77; H10 0.21 -3.24 5.13; C11 2.41 -2.35 3.57; H12 2.87 -1.65 2.85; H13 2.45 -1.88 4.57; H14 3.02 -3.26 3.59; C15 0.26 -0.51 6.35; H16 -0.70 -0.92 6.74; H17 0.96 -1.36 6.37; C18 0.76 0.57 7.32; H19 1.69 1.01 6.91; C20 1.11 -0.02 8.69; H21 0.21 -0.47 9.16; H22 1.50 0.74 9.38; H23 1.86 -0.82 8.60; C24 -0.25 1.71 7.48; H25 0.12 2.48 8.18; H26 -1.20 1.32 7.88; H27 -0.47 2.20 6.52; C28 -0.86 3.62 3.37; H29 -1.04 4.22 4.27; H30 -0.05 4.09 2.80; H31 -1.78 3.65 2.76; C32 -0.52 2.21 3.75; N33 -1.42 1.25 3.99; C34 -2.87 1.41 3.91; H35 -3.11 2.05 3.04; C36 -3.44 2.07 5.17; H37 -4.53 2.20 5.07; H38 -2.99 3.06 5.34; H39 -3.24 1.45 6.05; C40 -3.50 0.04 3.68; H41 -3.27 -0.64 4.51; H42 -4.59 0.12 3.59; H43 -3.12 -0.42 2.75; N44 0.72 1.74 3.93; C45 1.94 2.51 3.72; H46 1.86 3.06 2.75; C47 2.19 3.54 4.83; H48 3.11 4.11 4.61; H49 2.32 3.03 5.79; H50 1.36 4.25 4.92; C51 3.11 1.54 3.59; H52 3.24 0.97 4.52; H53 4.05 2.09 3.39; H54 2.95 0.83 2.77"}, "run_times": ["a search for a fragment's poses with the learned potential PET-MAD (164 atoms): 1,855 s on 16 vCPUs (Intel Xeon).", "relaxations with a learned potential, and not DFT (164 atoms): 33 s on one shared H100.", "rev-vdW-DF2 relaxation of a slab, 5 runs (110 to 164 atoms): 31 to 1,142 s each on 16 vCPUs (AMD EPYC, Intel Xeon).", "rev-vdW-DF2 single point on a slab, with a search for lower electronic states, 3 runs (110 to 164 atoms): 38 to 943 s each on 16 vCPUs (AMD EPYC, Intel Xeon).", "r²SCAN+rVV10 single point on a slab, with a search for lower electronic states, 2 runs (110 to 164 atoms): 183 to 394 s each on 16 vCPUs (AMD EPYC, Intel Xeon).", "optB88-vdW single point on a slab, with a search for lower electronic states, 2 runs (110 to 164 atoms): 64 to 394 s each on 16 vCPUs (AMD EPYC, Intel Xeon).", "RPBE single point on a slab, with a search for lower electronic states, 2 runs (110 to 164 atoms): 83 to 266 s each on 16 vCPUs (Intel Xeon).", "rev-vdW-DF2 force constants of an adsorbate by finite differences in the DFT code, 9 runs (164 atoms): 823 to 3,307 s each on 16 vCPUs (AMD EPYC, Intel Xeon)."]}